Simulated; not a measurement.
{"material": "amorphous Sr₀.₉Zn₀.₁O₀.₈₆N₀.₁ on monolayer WS₂", "family": "amorphous insulators on monolayer channels", "design": {"channel": "WS2", "host": "Sr", "guest": "Zn", "share": 0.1, "nitrogen": 0.1}, "what": "one cell of amorphous Sr₀.₉Zn₀.₁O₀.₈₆N₀.₁", "formula": "Sr48Zn5N4O47", "method": "Quenched from the melt with the learned potential PET-MAD, which also gave the vibrations, and relaxed with its cell in r²SCAN (our DFT code). The gap with vibrations is from one snapshot, so its difference from the gap at rest is noisy. A gap is at Γ. It passes over one filled level for every 20 anions, and up to as many empty ones that are spread over fewer than ten atoms. The optical permittivity is from r²SCAN in VASP.", "check_against_measurements": {"summary": "This method failed its check, against 20 barriers for holes by photoemission on MoS₂ and WS₂ of one or more layers. A change of insulator was 1.31 eV off (root mean square), where 0.5 was allowed and predicting no change gives 1.28. The values were 1.0 eV off, and the worst, one each of TiO₂ and ZnO, 2.5 eV. Three changes of channel on silica were 0.95 eV off, against 0.57. Six conduction edges by internal photoemission were from 0.4 eV too low to 1.4 eV too high. These figures are from before hydrogen was tethered to the anions in the melt. The channel's gap, which the barrier for electrons subtracts, is unchecked, as are the density, the permittivity and the bonds.", "properties": {}}, "caveats": ["By our own rule, a cell is partly crystallised if its cations' strongest Bragg peak is over half a perfect crystal's. Glassy ones have 0.15 to 0.4 of it, and some lie between.", "The hybrid's gaps of these glasses can miss those of real films by about 2 eV either way. Silica's is 9.9 eV against a measured 8.9 (Afanas'ev and Stesmans, 2000)."], "quench_ps": 14.1, "partly_crystallised": false, "gap_ev": {"r2scan": 1.264, "hse06": 1.846, "dielectric_dependent_pbe0": 2.617, "dielectric_dependent_pbe0_with_vibrations": 2.63}, "cations": {"Sr": {"anions_around": 5.25, "median_bond_angstrom": 2.528}, "Zn": {"anions_around": 3.2, "median_bond_angstrom": 1.9}}, "largest_force_left_ev_angstrom": 0.419, "structure_from_learned_potential": {"lattice_angstrom": [[12.891, 0.0, 0.0], [0.0, 12.891, 0.0], [0.0, 0.0, 12.891]], "sites_fractional": [["Sr", 0.3635, 0.6793, 0.4123], ["Sr", 0.9947, 0.9778, 0.7304], ["O", 0.9413, 0.3768, 0.4986], ["Sr", 0.0488, 0.0619, 0.9934], ["O", 0.3221, 0.6017, 0.7963], ["O", 0.1551, 0.8675, 0.6605], ["N", 0.7066, 0.2061, 0.0078], ["Sr", 0.8223, 0.4813, 0.6013], ["O", 0.4515, 0.3409, 0.3928], ["Sr", 0.2898, 0.015, 0.8826], ["Sr", 0.5297, 0.9205, 0.8642], ["O", 0.9878, 0.0234, 0.5546], ["Sr", 0.64, 0.1132, 0.4021], ["Sr", 0.5002, 0.1818, 0.7479], ["Sr", 0.5656, 0.1041, 0.1046], ["Sr", 0.3583, 0.8806, 0.0816], ["O", 0.3822, 0.5587, 0.2665], ["O", 0.6467, 0.7776, 0.9291], ["O", 0.6493, 0.0174, 0.7632], ["O", 0.537, 0.5091, 0.941], ["Zn", 0.218, 0.2031, 0.4369], ["Sr", 0.747, 0.1553, 0.6463], ["Sr", 0.2226, 0.0645, 0.6298], ["O", 0.4553, 0.3752, 0.7331], ["Sr", 0.0564, 0.346, 0.2118], ["O", 0.7844, 0.4962, 0.882], ["O", 0.5849, 0.683, 0.3446], ["Sr", 0.8014, 0.3251, 0.3758], ["Sr", 0.0051, 0.7218, 0.6686], ["Zn", 0.1437, 0.8777, 0.2223], ["O", 0.2209, 0.5547, 0.4921], ["O", 0.5332, 0.7852, 0.7115], ["O", 0.2113, 0.7952, 0.3304], ["O", 0.9479, 0.2172, 0.284], ["Sr", 0.7247, 0.8324, 0.7037], ["Zn", 0.8417, 0.7305, 0.4831], ["Sr", 0.5283, 0.9719, 0.6027], ["Sr", 0.1006, 0.6447, 0.3708], ["O", 0.2154, 0.0554, 0.431], ["O", 0.4146, 0.8434, 0.4997], ["N", 0.0131, 0.3521, 0.8948], ["O", 0.881, 0.9832, 0.0359], ["Sr", 0.5544, 0.5, 0.3507], ["Sr", 0.7705, 0.0616, 0.9017], ["Sr", 0.3447, 0.9336, 0.3571], ["O", 0.6851, 0.9134, 0.5175], ["O", 0.7169, 0.3373, 0.7003], ["Sr", 0.2304, 0.7149, 0.9064], ["Sr", 0.6234, 0.4696, 0.7812], ["O", 0.1327, 0.505, 0.2577], ["O", 0.8891, 0.1416, 0.785], ["O", 0.7031, 0.4577, 0.4546], ["Sr", 0.963, 0.5262, 0.869], ["Sr", 0.5898, 0.6993, 0.5401], ["Sr", 0.9838, 0.1941, 0.4749], ["Sr", 0.6247, 0.8603, 0.3372], ["Sr", 0.3404, 0.8159, 0.6775], ["Sr", 0.83, 0.8156, 0.9591], ["N", 0.5591, 0.1602, 0.5716], ["O", 0.8003, 0.1591, 0.4683], ["Sr", 0.8091, 0.1456, 0.1717], ["O", 0.2076, 0.2596, 0.3016], ["O", 0.4701, 0.5602, 0.5268], ["Sr", 0.0978, 0.0961, 0.2533], ["O", 0.8264, 0.7072, 0.1123], ["O", 0.107, 0.2098, 0.0873], ["Zn", 0.1212, 0.327, 0.9823], ["O", 0.468, 0.2584, 0.143], ["O", 0.3488, 0.839, 0.8736], ["Sr", 0.6074, 0.3678, 0.0779], ["Sr", 0.2868, 0.4269, 0.3624], ["Sr", 0.8719, 0.8737, 0.1999], ["Sr", 0.0905, 0.4407, 0.5719], ["O", 0.9895, 0.7377, 0.4895], ["O", 0.6563, 0.2455, 0.2668], ["O", 0.8053, 0.784, 0.353], ["Sr", 0.8481, 0.9701, 0.4347], ["N", 0.1837, 0.9665, 0.1122], ["O", 0.0174, 0.9332, 0.3003], ["O", 0.8965, 0.8281, 0.7858], ["O", 0.774, 0.6759, 0.5988], ["O", 0.3818, 0.026, 0.7236], ["Sr", 0.0459, 0.2353, 0.7535], ["Sr", 0.817, 0.3083, 0.876], ["Sr", 0.2917, 0.2206, 0.1237], ["Sr", 0.3453, 0.5052, 0.6379], ["O", 0.6401, 0.5295, 0.1706], ["O", 0.1319, 0.0849, 0.8125], ["O", 0.2526, 0.3809, 0.0308], ["O", 0.9952, 0.54, 0.6926], ["O", 0.4667, 0.8706, 0.2287], ["O", 0.1628, 0.2511, 0.5673], ["Sr", 0.4977, 0.6721, 0.173], ["Sr", 0.2596, 0.5444, 0.1319], ["O", 0.7337, 0.0014, 0.2651], ["Zn", 0.5104, 0.2781, 0.2809], ["Sr", 0.0988, 0.8954, 0.471], ["Sr", 0.5586, 0.3502, 0.5533], ["Sr", 0.7641, 0.6226, 0.2725], ["Sr", 0.7031, 0.6041, 0.0076], ["Sr", 0.4806, 0.6861, 0.8752], ["Sr", 0.3719, 0.4402, 0.8922], ["O", 0.4399, 0.0332, 0.9933], ["O", 0.3476, 0.6835, 0.0415]]}, "structure_after_r2scan": {"lattice_angstrom": [[12.532, 0.629, -0.056], [0.629, 12.437, 0.112], [-0.056, 0.112, 12.643]], "sites_fractional": [["Sr", 0.3737, 0.6271, 0.4385], ["Sr", 0.9956, 0.9594, 0.7367], ["O", 0.894, 0.2924, 0.5555], ["Sr", 0.0064, 0.1239, 0.9467], ["O", 0.2066, 0.6342, 0.7951], ["O", 0.1487, 0.8643, 0.6504], ["N", 0.7365, 0.2069, 0.0175], ["Sr", 0.8228, 0.4776, 0.6244], ["O", 0.5063, 0.469, 0.39], ["Sr", 0.2769, 0.068, 0.9007], ["Sr", 0.5146, 0.9554, 0.8501], ["O", 0.9205, 0.983, 0.5655], ["Sr", 0.6022, 0.1021, 0.3868], ["Sr", 0.5178, 0.2255, 0.7656], ["Sr", 0.5988, 0.0938, 0.1248], ["Sr", 0.404, 0.9069, 0.1004], ["O", 0.284, 0.6006, 0.2561], ["O", 0.5561, 0.7573, 0.0835], ["O", 0.6464, 0.0507, 0.7588], ["O", 0.5498, 0.5209, 0.9666], ["Zn", 0.2112, 0.1835, 0.4188], ["Sr", 0.7635, 0.161, 0.6184], ["Sr", 0.2432, 0.0472, 0.632], ["O", 0.4269, 0.4035, 0.7602], ["Sr", 0.0724, 0.3127, 0.1881], ["O", 0.7846, 0.5292, 0.858], ["O", 0.512, 0.7314, 0.3744], ["Sr", 0.7873, 0.3227, 0.3874], ["Sr", 0.0568, 0.6841, 0.6631], ["Zn", 0.2395, 0.7718, 0.2447], ["O", 0.2242, 0.4999, 0.4852], ["O", 0.6004, 0.7763, 0.7799], ["O", 0.2353, 0.773, 0.3944], ["O", 0.9447, 0.2606, 0.2999], ["Sr", 0.7634, 0.8249, 0.6562], ["Zn", 0.8555, 0.6637, 0.4552], ["Sr", 0.5243, 0.0273, 0.612], ["Sr", 0.1173, 0.6243, 0.3784], ["O", 0.2011, 0.0309, 0.4142], ["O", 0.3958, 0.8993, 0.579], ["N", 0.0013, 0.3319, 0.9038], ["O", 0.9222, 0.9395, 0.9768], ["Sr", 0.6607, 0.588, 0.3723], ["Sr", 0.77, 0.0588, 0.9007], ["Sr", 0.3718, 0.9101, 0.3937], ["O", 0.655, 0.9191, 0.5066], ["O", 0.6779, 0.3686, 0.6966], ["Sr", 0.1988, 0.7756, 0.9478], ["Sr", 0.599, 0.5313, 0.7761], ["O", 0.0744, 0.49, 0.255], ["O", 0.8804, 0.1496, 0.7866], ["O", 0.8545, 0.5044, 0.4221], ["Sr", 0.975, 0.5274, 0.8591], ["Sr", 0.5524, 0.7579, 0.567], ["Sr", 0.9764, 0.1315, 0.4511], ["Sr", 0.626, 0.8308, 0.2528], ["Sr", 0.3168, 0.7798, 0.7028], ["Sr", 0.8435, 0.7848, 0.9207], ["N", 0.5477, 0.2046, 0.5416], ["O", 0.7866, 0.126, 0.4101], ["Sr", 0.8314, 0.1326, 0.2153], ["O", 0.2335, 0.2429, 0.2853], ["O", 0.4274, 0.6178, 0.6255], ["Sr", 0.1433, 0.0307, 0.2222], ["O", 0.908, 0.6662, 0.0593], ["O", 0.1604, 0.1615, 0.0599], ["Zn", 0.1325, 0.3232, 0.9648], ["O", 0.4431, 0.3768, 0.1785], ["O", 0.3461, 0.8681, 0.8919], ["Sr", 0.6303, 0.3646, 0.0926], ["Sr", 0.3025, 0.4127, 0.3279], ["Sr", 0.9133, 0.8594, 0.1606], ["Sr", 0.0385, 0.4011, 0.4852], ["O", 0.985, 0.7265, 0.483], ["O", 0.6412, 0.2435, 0.2541], ["O", 0.8012, 0.7275, 0.3128], ["Sr", 0.8236, 0.9254, 0.4104], ["N", 0.2099, 0.8592, 0.1301], ["O", 0.9762, 0.985, 0.2915], ["O", 0.9238, 0.7757, 0.7638], ["O", 0.7342, 0.6583, 0.5567], ["O", 0.3925, 0.0879, 0.7548], ["Sr", 0.0274, 0.2552, 0.7105], ["Sr", 0.8011, 0.3234, 0.8668], ["Sr", 0.3375, 0.2232, 0.1239], ["Sr", 0.2746, 0.4964, 0.6726], ["O", 0.6978, 0.5125, 0.193], ["O", 0.1234, 0.0875, 0.7888], ["O", 0.2356, 0.3852, 0.0412], ["O", 0.0124, 0.4847, 0.6694], ["O", 0.4837, 0.9907, 0.2534], ["O", 0.1396, 0.2239, 0.5441], ["Sr", 0.457, 0.5896, 0.1635], ["Sr", 0.1732, 0.565, 0.1111], ["O", 0.7415, 0.9665, 0.2005], ["Zn", 0.5388, 0.3495, 0.3042], ["Sr", 0.0867, 0.8857, 0.4711], ["Sr", 0.5217, 0.3926, 0.573], ["Sr", 0.8838, 0.561, 0.23], ["Sr", 0.7089, 0.6071, 0.0278], ["Sr", 0.476, 0.7107, 0.9232], ["Sr", 0.3651, 0.4688, 0.9298], ["O", 0.444, 0.0744, 0.0117], ["O", 0.3266, 0.6346, 0.019]]}, "run_times": ["r²SCAN and HSE06 on the channel in our DFT code, 2 runs (3 to 12 atoms): 22 to 28 s each on 16 vCPUs (AMD EPYC, Intel Xeon).", "melt, quench and vibrations of the glass with PET-MAD, 6 runs (104 atoms): 2,010 to 2,328 s each on 4 vCPUs (AMD EPYC).", "r²SCAN relaxation of the glass in our DFT code, 6 runs (104 atoms): 210 to 1,118 s each on 16 vCPUs (AMD EPYC, Intel Xeon).", "levels of the glass in our DFT code, once with HSE06 and twice with dielectric-dependent PBE0, 6 runs (104 atoms): 412 to 640 s each on 16 vCPUs (AMD EPYC, Intel Xeon).", "melt and quench of the film with PET-MAD, 16 runs (127 atoms): 1,657 to 3,925 s each on 4 vCPUs (AMD EPYC).", "relaxation of the sheet on the film with PET-MAD and D3, 16 runs (163 atoms): 245 to 634 s each on 4 vCPUs (AMD EPYC).", "r²SCAN+rVV10 relaxation of the stack in our DFT code, 16 runs (163 atoms): 104 to 286 s each on 16 vCPUs (AMD EPYC, Intel Xeon)."]}